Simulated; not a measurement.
{"formula": "SrZn2Ga2", "space_group": "I4/mmm", "property": "orbital make-up of the electronic states", "method": {"name": "r²SCAN, with Löwdin's projections of the states", "program": "our DFT code", "known_error": "In our tests on 61 crystals, our DFT code and VASP agreed within 0.05 eV on a centre and 1 point on a share nine times in ten, but another choice of orbitals often changes a share by 10 to 60% of itself, and typically moves a centre by 0.1 eV, or by 0.3 for an early metal's d and 0.7 for a metal's p."}, "notes": ["Our DFT code projects the states on free atoms' orbitals, made orthogonal by Löwdin's method, and our own script averages over energy, so counts and shares are approximate.", "A shell's centre is the mean energy of the middle 80% of its filled states, over all its element's atoms, and its marks are the means around their 10% and 90% points. Its count includes its share of the bonds, so a formally empty shell has one too.", "In our tests against measurement (in arXiv:1505.05245 and arXiv:2007.11150), r²SCAN put the d states of Zn and Cd 1.6 to 3.2 eV too high.", "Energies are from the Fermi level, and states are counted down to −17 eV. A shell may have gaps between its marks, so its centre is a mean and needn't be a level. Weight in a distant band can pull a mark far out, and the centre too.", "Densities of states are of both spins, and are converged to about 5%, except beside narrow peaks and in dips. Those at the Fermi level are averaged over about 0.1 eV, so beside a steep edge they take in its tail.", "The rest of the states lies in shells that aren't named, such as most elements' outer s, or in no orbital, as between the atoms. Most metals' empty p shells aren't projected on, so their neighbours' counts and shares take in part of that weight.", "The empty d shell of Sr is projected on for the shares, and not for the counts.", "The d shell of Sr is wide enough to take in part of the neighbours' states, so its weight at the Fermi level can be too high."], "values": {"filled_shells": {"Zn 3d": {"electrons_per_atom": 10.0, "centre_eV": -7.4, "lower_mark_eV": -7.8, "upper_mark_eV": -7.1}, "Ga 4s": {"electrons_per_atom": 1.5, "centre_eV": -6.38, "lower_mark_eV": -8.8, "upper_mark_eV": -2.1}, "Ga 4p": {"electrons_per_atom": 3.1, "centre_eV": -2.38, "lower_mark_eV": -6.4, "upper_mark_eV": -0.5}}, "states_at_the_fermi_level_per_eV_per_atom": 0.31, "mean_states_per_eV_per_atom_in_ranges_from_the_fermi_level": {"−1.5 to 0 eV": 0.47, "−0.3 to 0 eV": 0.34, "0 to 0.3 eV": 0.3, "0 to 1.5 eV": 0.24}, "shares_at_the_fermi_level_percent": {"Ga 4p": 57, "Sr 4d": 24, "Ga 4s": 5, "Zn 3d": 2, "the rest": 13}, "states_at_the_fermi_level_per_eV_per_atom_of_its_element": {"Sr 4d": 0.37, "Zn 3d": 0.012, "Ga 4s": 0.037, "Ga 4p": 0.44}}, "structure": {"cell": {"a": 4.335, "c": 10.707}, "sites": [["Sr", "2a", 0, 0, 0], ["Zn", "4d", 0, 0.5, 0.25], ["Ga", "4e", 0, 0, 0.3808]], "relaxed_in": "r²SCAN", "starting_structure": "a calculated one from the Open Quantum Materials Database"}, "ground_state": {"method": "r²SCAN", "program": "our DFT code", "energy_above_hull_meV_per_atom": 0, "magnetic_order": "none"}, "notes_on_the_results": {"notes": ["Within 1.5 eV of the Fermi level the density of states, per eV and atom and averaged over about 0.1 eV, is highest (0.61) at −1.10 eV. It stays above half of that from −1.58 to +0.03 eV, which reaches beyond those 1.5 eV. Within 1.5 eV of the Fermi level it is lowest (0.17) at +1.10 eV."]}, "run_times": {"this_property": ["Our DFT code, r²SCAN single point with density of states, 2 runs (5 atoms, 9×9×9 k-mesh, 16×16×16 k-mesh for the density of states): 26 to 27 s each on 4 vCPUs (AMD EPYC).", "Of these, the runs added for the analysis of the shells (methods run: r²SCAN) used 1.8 vCPU-minutes.", "Of these, the runs added for the analysis of the Fermi level (methods run: r²SCAN) used 1.7 vCPU-minutes.", "A calculation may also rest on runs that weren't added for it."]}}